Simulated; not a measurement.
{"formula": "HgCd3Cl8", "space_group": "R-3m", "property": "point defect", "of": {"defect": "S on Cl's site", "site": ["Cl", "18h", 0.1641, 0.8359, 0.5838]}, "method": {"name": "HSE06 supercell at one k-point, with the atoms held where r²SCAN+rVV10 left them after a search in PBEsol, and corrected for its size", "program": "VASP 6.6.1, with our DFT code for the band gap and the permittivities, and pydefect 0.10.1 for the correction"}, "notes": ["Charges from +3 to −1 were calculated, in a supercell of 48 atoms whose images lie 10.6 Å apart. There, at one mean-value k-point, away from Γ, VASP relaxed 21 defect structures with PBEsol, and then, with r²SCAN+rVV10, the best at each charge that the defect held. A relaxation stops, often at its first step in the second functional, once it is predicted to gain under 4 meV more in the first or 8 meV in the second, and that gain is counted. One that runs out of steps may have up to 50 meV left. The size correction (after Kumagai and Oba) uses a static permittivity of 4.0 to 8.5 by axis. Of two sites it is on the one that is lowest at a charge of −1, by 0.41 eV in PBEsol. Its other charges were started only there, and on another site its levels may differ.", "The remaining notes are on the crystal's structure and ground state.", "The gap of a halide in r²SCAN+rVV10 is typically 25 to 35% too narrow, by our tests."], "caution": "Some of these results are doubtful; see the notes after them.", "structure": {"cell": {"a": 7.7, "c": 17.432}, "sites": [["Hg", "3a", 0, 0, 0], ["Cd", "9e", 0.5, 0, 0], ["Cl", "6c", 0, 0, 0.2511], ["Cl", "18h", 0.1641, 0.8359, 0.5838]], "relaxed_in": "r²SCAN+rVV10", "starting_structure": "a calculated one from the Alexandria database"}, "values": {"host_band_gap_eV": 3.78, "stable_charges": [3, 1, -1], "further_charges_may_be_stable": true, "transition_levels": [{"charges": "+3/+1", "above_valence_band_eV": 0.78, "below_conduction_band_eV": 2.99}, {"charges": "+1/-1", "above_valence_band_eV": 1.52, "below_conduction_band_eV": 2.25}]}, "ground_state": {"method": "r²SCAN+rVV10", "program": "our DFT code", "energy_above_hull_meV_per_atom": 8, "magnetic_order": "none"}, "notes_on_the_results": {"notes": ["VASP then ran HSE06 on five of the defect's structures and on the perfect cell, with the atoms held. Those are the states that were stable in r²SCAN or might become so, and the hybrid hasn't tested any other charge. The valence-band top is the perfect cell's highest level, moved by r²SCAN's step from its k-point to the true top, and the gap of 3.8 eV is HSE06's by our DFT code. These values leave out spin–orbit coupling, which narrows the ground state's gap by 0.04 eV.", "As the Fermi level rises through the gap, the defect's charge goes from +3 to +1, then −1. (+3/+1) lies 0.78 eV above the valence-band top and 2.99 eV below the conduction-band bottom. It takes more than one electron at once (negative U), and there the charge +2 lies 0.41 eV higher. (+1/−1) lies 1.52 eV above the valence-band top and 2.25 eV below the conduction-band bottom. It takes more than one electron at once, but there the charge 0 lies 0.01 eV higher, so near that a negative U isn't shown.", "Counting from the valence-band top, the study from r²SCAN+rVV10's energies, in the same gap, has (+3/+1) at 0.66 eV; (+1/0) at 1.20 eV; (0/−1) at 1.57 eV.", "At a charge of −1, it has 1 Hg at 2.40 Å and 2 Cd at 2.54 Å, where Cl had 2 Cd at 2.64 Å and 1 Hg at 2.68 Å. At a charge of +1, it has 1 Cl at 2.04 Å, 1 Hg at 2.57 Å and 1 Cd at 2.67 Å, where Cl had 2 Cd at 2.64 Å and 1 Hg at 2.68 Å (of which 1 Cd is now 2.84 Å away), and lies 0.3 Å off the site, and one Cl atom has moved 1.4 Å towards the defect's site. At a charge of +3, it has 2 Cl at 2.07 Å, where Cl had 2 Cd at 2.64 Å and 1 Hg at 2.68 Å (of which 1 Hg is now 4.80 Å away and 2 Cd are now 4.05 Å away), and lies 2.1 Å off the site, and one Cd atom has moved 0.8 Å away from the defect's site.", "At a charge of +3 it has moved so far that it is really an interstitial beside a vacancy. Only the nearest neighbours are listed, so longer bonds may be left out.", "HSE06 often makes so wide a gap too narrow, by a few tenths of an eV or, in the widest, by over 2 eV, so levels may lie further from one edge or both than is given, and one just inside the true gap may be missed."], "on_the_method": {"known_error": "Only two deep acceptors' levels were checked, which were 0.06 and 0.13 eV deeper than measured."}}, "run_times": {"this_property": ["Our DFT code, r²SCAN single point, 2 runs (12 atoms): 9 s (50 k-points) and 17 s (5×5×5 k-mesh) on 4 vCPUs (Intel Xeon).", "Our DFT code, r²SCAN single point with band energies, 3 runs (12 atoms): from 5 s (50 k-points, bands at 4 k-points) to 10 s (50 k-points, bands at 49 k-points) on 4 vCPUs, summing to 23 s.", "Our DFT code, HSE06 single point with band energies (12 atoms, 50 k-points, bands at 1 k-point): 35 s on 16 vCPUs (AMD EPYC).", "Our DFT code, r²SCAN DFPT Γ-point phonons, permittivity and Born charges with their ground state (12 atoms, 4×4×4 k-mesh, further k-points of its own for the field's response): 29 s on 16 vCPUs (AMD EPYC).", "pydefect, finite-size charge corrections, 26 runs: 2 to 4 s each on 4 vCPUs, summing to 72 s.", "Its runs, timed or not, include those on the perfect crystal, and the semilocal search for the defect's structures."]}}